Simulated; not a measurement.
{"formula": "Rb2CeNp2S6", "space_group": "C2/m", "property": "orbital make-up of the electronic states", "method": {"name": "r²SCAN+rVV10, with Löwdin's projections of the states", "program": "our DFT code", "known_error": "In our tests on 61 crystals, our DFT code and VASP agreed within 0.05 eV on a centre and 1 point on a share nine times in ten, but another choice of orbitals often changes a share by 10 to 60% of itself, and typically moves a centre by 0.1 eV, or by 0.3 for an early metal's d and 0.7 for a metal's p."}, "notes": ["Our DFT code projects the states on free atoms' orbitals, made orthogonal by Löwdin's method, and our own script averages over energy, so counts and shares are approximate.", "A shell's centre is the mean energy of the middle 80% of its filled states, over all its element's atoms, and its marks are the means around their 10% and 90% points. Its count includes its share of the bonds, so a formally empty shell has one too.", "Energies are from the valence-band top, and states are counted down to −12 eV, or −17 for Rb 4p, Ce 5d, Np 6d and S 3p. A shell may have gaps between its marks, so its centre is a mean and needn't be a level. Weight in a distant band can pull a mark far out, and the centre too.", "In reality the 5f states of Np are much changed by spin–orbit coupling and by correlation, which are left out, so their figures are only a rough guide.", "The shares of the highest filled and the lowest empty state are means over any states that are degenerate with them. Those within 0.3 eV can differ, since a flatter band nearby can outweigh that state.", "The rest of the states lies in shells that aren't named, such as most elements' outer s, or in no orbital, as between the atoms. Most metals' empty p shells aren't projected on, so their neighbours' counts and shares take in part of that weight.", "The d shells of Ce and Np are wide enough to take in part of the neighbours' states, so their weight in the filled states can be too high.", "These states are calculated without spin–orbit coupling, which would split Ce 4f and Rb 4p, and could mix or swap the make-up of the band edges.", "The remaining notes are on the crystal's structure and ground state.", "r²SCAN leaves the 4f electron of trivalent Ce at the Fermi level, which can make an insulator a metal. A partly filled 4f shell has several states in r²SCAN, and a calculation can end in one that is up to 0.1 eV per atom above the lowest.", "A partly filled 5f shell has several states in r²SCAN, and a calculation can end in one that is up to 0.1 eV per atom above the lowest, with another gap and another ranking of the magnetic orders.", "The ground state's moments on neptunium are the spins alone, without the orbital moments that spin–orbit coupling brings. The real moments on neptunium, and their order, may be quite different, or they may vanish.", "r²SCAN puts the filled 5f levels of neptunium too high and the empty ones too low, so the real gap may be much wider than r²SCAN's.", "With spin–orbit coupling a gap in r²SCAN+rVV10 is usually too narrow, so it needn't be nearer the real one than the gap without.", "r²SCAN+rVV10 can choose the wrong magnetic order, or give one to a crystal that really has none."], "caution": "The crystal's structure or ground state is in some doubt; see the notes after the results.", "values": {"filled_shells": {"Rb 4p": {"electrons_per_atom": 6.0, "centre_eV": -11.33, "lower_mark_eV": -11.8, "upper_mark_eV": -11.1}, "Ce 5d": {"electrons_per_atom": 2.0, "centre_eV": null, "lower_mark_eV": null, "upper_mark_eV": -2.0}, "Ce 4f": {"electrons_per_atom": 1.1, "centre_eV": -0.89, "lower_mark_eV": -2.6, "upper_mark_eV": -0.1}, "Np 6d": {"electrons_per_atom": 2.0, "centre_eV": null, "lower_mark_eV": null, "upper_mark_eV": -2.3}, "Np 5f": {"electrons_per_atom": 4.1, "centre_eV": -0.63, "lower_mark_eV": -2.3, "upper_mark_eV": -0.1}, "S 3p": {"electrons_per_atom": 4.7, "centre_eV": -2.73, "lower_mark_eV": -3.7, "upper_mark_eV": -1.9}}, "shares_within_0.3_eV_of_the_valence_band_top_percent": {"Np 5f": 65, "Ce 4f": 19, "S 3p": 10, "Np 6d": 2, "Ce 5d": 2, "the rest": 2}, "shares_within_0.3_eV_of_the_conduction_band_bottom_percent": {"Ce 4f": 80, "Np 5f": 9, "S 3p": 6, "Np 6d": 3, "the rest": 1}, "shares_of_the_highest_filled_state_percent": {"Np 5f": 72, "S 3p": 15, "Ce 4f": 5, "Ce 5d": 4, "Np 6d": 2, "the rest": 3}, "shares_of_the_lowest_empty_state_percent": {"Ce 4f": 87, "Np 6d": 6, "S 3p": 3, "Np 5f": 2, "the rest": 1}, "other_spins_edge_below_the_valence_band_top_eV": 1.72, "other_spins_edge_above_the_conduction_band_bottom_eV": 0.77, "top_and_bottom_have_opposite_spins": false}, "structure": {"cell": {"a": 7.101, "b": 12.3, "c": 8.069, "beta": 106.96}, "sites": [["Rb", "4g", 0, 0.1669, 0], ["Ce", "2c", 0, 0, 0.5], ["Np", "4h", 0, 0.3342, 0.5], ["S", "4i", 0.2682, 0, 0.3096], ["S", "8j", 0.2286, 0.1679, 0.6895]], "relaxed_in": "r²SCAN+rVV10", "starting_structure": "a calculated one from the Alexandria database"}, "ground_state": {"method": "r²SCAN+rVV10", "program": "our DFT code", "energy_above_hull_meV_per_atom": 25, "magnetic_order": "ferromagnetic", "kind_of_order_is_decided_in_this_method": false}, "notes_on_the_results": {"notes": ["Part of Ce 5d lies far down, among the s bands, which pull its lower mark down to −12.4 eV, and can pull its centre too, which comes out at −4.08 eV, so neither is given as a value.", "Part of Np 6d lies far down, among the s bands, which pull its lower mark down to −12.5 eV, and can pull its centre too, which comes out at −4.47 eV, so neither is given as a value.", "The highest energy at which Rb 4p holds most of the states is −10.96 eV, and the next band begins 6.55 eV above that.", "The remaining notes are on the crystal's structure and ground state.", "The magnetic order is undecided, since the lowest states are too close to rank with confidence."]}, "run_times": {"this_property": ["Our DFT code, r²SCAN+rVV10 single point with density of states (11 atoms, 100 k-points, 700-point k-mesh for the density of states, spin-polarised): 2.3 min on 16 vCPUs (Intel Xeon)."]}}